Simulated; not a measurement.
{"formula": "YAgSe2", "space_group": "P-42_1m", "property": "large polarons", "method": {"name": "r²SCAN, by Fröhlich's model and Feynman's solution of it, from the band masses, the Born charges and the vibrations at Γ", "program": "dft", "known_error": "In our tests on six simple semiconductors and halides, the electrons' coupling lay within 20% of the value that follows from measurements in five (listed by Devreese, arXiv:cond-mat/0004497) and was half of it in CuCl (whose measured phonon we took from memory), and holes, edges of d or f bands and compounds of Pb, Bi or Po weren't tested."}, "notes": ["Spin–orbit coupling is left out. Where an edge is made of the levels of Se, other than s levels, it can change that carrier's mass severalfold, and the other values change with the mass.", "Masses are in electron masses, at the polar phonons' energy from each band edge, and α is the Fröhlich coupling. The model leaves out short-range forces, which can trap a carrier whatever its α.", "The remaining notes are on the crystal's structure and ground state.", "r²SCAN puts Cu's and Ag's filled d levels too high, so such a compound's gap is typically 0.6 to 1.1 eV too narrow, and can close."], "caution": "Some of these results are doubtful; see the notes after them.", "structure": {"cell": {"a": 6.781, "c": 4.281}, "sites": [["Ag", "2a", 0, 0, 0], ["Y", "2c", 0, 0.5, 0.2171], ["Se", "4e", 0.2015, 0.7015, 0.7245]], "relaxed_in": "r²SCAN", "starting_structure": "a calculated one from the Alexandria database"}, "values": {"electron_frohlich_coupling": 0.985, "electron_polaron_binding_meV": 27, "electron_polaron_mass_m_e": 0.47, "hole_frohlich_coupling": 1.18, "hole_polaron_binding_meV": 32, "hole_polaron_mass_m_e": 0.7, "mean_longitudinal_polar_phonon_meV": 27}, "ground_state": {"method": "r²SCAN", "program": "dft", "energy_above_hull_meV_per_atom": 0, "magnetic_order": "none"}, "notes_on_the_results": {"notes": ["ε∞ is 7.84 and ε₀ is 17.1, and 1/ε∞ − 1/ε₀, as a mean over directions, is 0.0692. The longitudinal polar modes that screen most lie between 22 and 28 meV.", "Electrons, at Γ: the conductivity mass is 0.39, and α uses ⟨√m⟩² = 0.39. Summed over the polar modes, α is 0.99, and with a mean phonon of 27 meV the length √(ħ/2mω) is 19.1 Å. The polaron is bound by 26.5 meV, and its mass is 0.47.", "Holes, at Γ: the conductivity mass is 0.56, and α uses ⟨√m⟩² = 0.56. Summed over the polar modes, α is 1.18, and with a mean phonon of 27 meV the length √(ħ/2mω) is 15.9 Å. The polaron is bound by 31.9 meV, and its mass is 0.70.", "With so narrow a calculated gap, ε∞ and a light band's mass can be far off, and the polarons' values with them."]}, "run_times": {"this_property": ["r²SCAN DFPT Γ-point phonons, permittivity and Born charges with their ground state (8 atoms, 128 k-points, further k-points of its own for the field's response): 60 s on 16 vCPUs (Intel Xeon).", "r²SCAN single point with band energies (8 atoms, 48 k-points, bands at 49 k-points): 29 s on 4 vCPUs (Intel Xeon).", "Together these used 18 vCPU-minutes."]}}